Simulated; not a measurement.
{"formula": "HgIn4As4Se", "space_group": "R3m", "property": "electronic permittivity and Born charges", "method": {"name": "HSE06 perturbation theory, with the ions held, on the structure from r²SCAN+rVV10", "program": "dft", "known_error": "In our tests of HSE06 on 19 crystals without moments, the electronic permittivity was typically 2% from the measured one, and at worst 35% too low."}, "notes": ["HSE06, or a U, can also open a gap in a crystal that is really a metal, and an insulator's response then doesn't apply to it.", "The structure's stability wasn't tested in HSE06.", "The remaining notes are on the crystal's structure and ground state.", "The ground state's two gaps alone don't show whether spin–orbit coupling has inverted the bands."], "caution": "Some of these results are doubtful; see the notes after them.", "values": {"electronic_permittivity": null, "refractive_index": null, "principal_refractive_indices": null, "birefringence": null, "reflectance_below_the_gap": null, "electronic_polarisability_Å3_per_formula_unit": null, "electronic_permittivity_tensor": null, "born_charges_e": null}, "structure": {"cell": {"a": 4.304, "c": 52.931}, "sites": [["Hg", "3a", 0, 0, 0], ["In", "3a", 0, 0, 0.1972], ["In", "3a", 0, 0, 0.3978], ["In", "3a", 0, 0, 0.5965], ["In", "3a", 0, 0, 0.7975], ["As", "3a", 0, 0, 0.0483], ["As", "3a", 0, 0, 0.2471], ["As", "3a", 0, 0, 0.4477], ["As", "3a", 0, 0, 0.8474], ["Se", "3a", 0, 0, 0.6458]], "relaxed_in": "r²SCAN+rVV10", "starting_structure": "a calculated one, made by putting other elements into a structure from the Materials Project or the Crystallography Open Database and relaxing it with the learned potential PET-OMat"}, "ground_state": {"method": "r²SCAN+rVV10", "program": "dft", "energy_above_hull_meV_per_atom": 10, "magnetic_order": "none"}, "notes_on_the_results": {"notes": ["The numbers that follow are only as calculated, and are too unsure to count as results. The response to a field didn't converge with the k-points of our usual mesh, and no finer one was run.", "Electronic permittivity ε∞, with the ions held: 11.22 in the plane of a and b and 10.92 along c, with a mean of 11.12. Well below the gap and above the vibrations, the mean gives a refractive index of 3.335, and the birefringence is 0.045, with the lower index for a field along c.", "Born charges in e, as means over directions, with their range over an element's sites: Hg +2.81, In +2.60 to +2.93, As −2.66 to −2.40, Se −3.29.", "The crystal has no gap in r²SCAN+rVV10, and a separate run found one of 0.30 eV in HSE06. Band gap in HSE06, with spin–orbit coupling: 0.17 eV, against 0.30 eV without it.", "Where the gap without exact exchange is narrow or closed, as it is here, HSE06's electronic permittivity can be far off.", "The remaining notes are on the crystal's structure and ground state.", "The ground state's bands, in r²SCAN+rVV10, touch or overlap only slightly, and that functional can close a real gap."]}, "run_times": {"this_property": ["HSE06 single point (10 atoms, 25 k-points): 15 s on 16 vCPUs (AMD EPYC).", "HSE06 DFPT permittivity and Born charges with their ground state (10 atoms, 25 k-points): 10 min on 32 vCPUs (AMD EPYC).", "Together these used 5.5 vCPU-hours."]}}